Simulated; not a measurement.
{"film": "amorphous Ga–Zn oxide (Ga:Zn = 1:1)", "defect": "one added H", "method": "Plane-wave PAW DFT in VASP 6.6.1, with the potentials In_d, Ga_d_GW, Zn, O and H, at 450 eV, in a periodic amorphous cell of about 72 metal atoms, made self-consistent at the one k-point (¼, ¼, ¼). Each run begins with a rough one in PBEsol, which in a charged cell gives a BRMIX warning, as it starts from neutral atoms. Every run is a single point at a structure that r²SCAN relaxed in our DFT code, in a cell that a learned potential had quenched. A defect's structure is a minimum from a search about one site. It needn't be the lowest there, nor its charge the stable one. The cell has one defect for about 100 O, and a uniform background cancels any charge. Its O are matched to the perfect film's by the least movement, which also names any vacant site, and a distance from the defect is from the nearest of that site and its H. r²SCAN and LAK are meta-GGAs, and HSE06 is a screened hybrid. A quadrupole coupling, as NMR sees it, is C_Q = eQV_zz/h, where V_zz is the largest principal value in size of the electric field gradient at the nucleus, with the atoms at rest and no spin. η is that tensor's asymmetry, from 0 to 1, and near 1 the sign of C_Q means little. Q is 2.85783 for ²H, −25.58 for ¹⁷O, 772 for ¹¹⁵In, 107 for ⁷¹Ga and 122 for ⁶⁷Zn, in mb (Pyykkö, Mol. Phys. 116, 1328, 2018), the last good to 8%. The cores are frozen, so their polarisation is left out. The atoms described are any H, any hydroxyl's O, the nearest metal to any H on metal and, where electrons are trapped, the nearby metal or pair of metals whose spheres gain most s electrons in r²SCAN. Beside an H, those must also match the metals that hold the electrons in our DFT code. If that leaves no O or no metal, the most changed one is added, which is that within 4 Å whose 1s level the defect moves most, up or down. In, Ga and Zn count as bonded to O within 2.65, 2.35 and 2.5 Å, and to H within 2.45, 2.2 and 2.25, and H to O within 1.3.", "film's_making": "The film is modelled by 8 cubic, periodic and stoichiometric cells of 162 atoms, with no surface and no hydrogen of their own. A learned potential cooled each from a melt, at 10 K/ps from 1,900 to 700 K, at no pressure. r²SCAN relaxed the cells to zero pressure, though a cube keeps a shear stress of about 1 GPa, and aged them: it put a vacancy (neutral, and +2) or a proton at each O, or a hydride beside each metal atom, relaxed, undid that and relaxed again, and kept any form that was over 0.04 eV lower with no O–O or metal–metal bond. A wider search can still find lower ones. A sputtered or ALD film isn't made so, and its structure may differ.", "known_errors": "Against PySCF's r²SCAN with all electrons in 11 small molecules, the gradients at In, Ga and Zn were on average 10 to 12% too small with the usual potentials, and 2 to 4% with semicore ones, which free the next s and p shells. With either they were about 4% too small at O, and 3% too large at H. In four cells of amorphous InGaZnO₄, semicore potentials raised In's by 10%, Ga's by 9% and Zn's by 4%. No value here is corrected for that. In five defects' cells with the usual potentials, a cutoff of 600 eV or four k-points moved an element's in r²SCAN by under 1% on average. No larger cell was tried, and no second code has repeated a film.", "lab_check": "Against seven measured couplings of Zn, Ga and O in crystalline oxides and hydroxides, r²SCAN's median miss was 20%, which misses our bar of 15%, LAK's 20% and HSE06's 18%. r²SCAN's were 20 to 26% too small at three Ga, 43% at the one Zn, and up to 17% too large at three O. With semicore potentials, which we tried afterwards, its median miss was 18%. We found none at In or H, or in a film.", "series": "Quadrupole couplings: added H atoms in amorphous Ga–Zn oxide (Ga:Zn = 1:1)", "cell": {"name": "cell 1, site 118", "atoms_with_no_defect": "Ga36 Zn36 O90", "side_Å": 12.61, "film's_density_g/cm³": 5.17}, "charge": "+1", "hydrogen_is": "a hydroxyl", "atoms_within_4_Å_of_the_defect_or_described_below,_by_their_numbers_in_this_cell,_xyz_in_Å": "H 162: 0.00 0.00 0.00; O 116: 0.96 0.12 0.18; O 142: -1.58 0.24 -0.66; Ga 35: -2.05 0.79 1.05; Ga 14: 1.99 -1.24 1.02; Zn 42: 1.02 1.68 1.65; Zn 69: 1.59 -0.87 -1.83; Zn 61: -0.90 1.56 -1.89; O 72: -0.82 2.07 1.47; O 147: -1.77 -0.72 2.11; O 108: 1.12 0.85 -2.64; O 114: 0.72 -2.22 1.92; Zn 49: -2.30 -1.44 -1.34; Ga 19: -1.09 -2.40 1.60; O 118: -1.54 -2.80 -0.12; Zn 71: 2.22 1.92 -1.44; O 144: 2.92 -1.45 -0.55; O 120: 2.33 2.55 0.45; O 146: 0.88 -2.60 -2.34; O 159: -1.08 3.43 -1.24; O 87: 1.41 1.03 3.40", "about_this_form": ["The film doesn't go back once this defect is undone, so its changes include a lasting rearrangement."], "nuclei": [{"nucleus": "²H of atom 162", "is": "a hydroxyl's H", "neighbours_(and_how_many_O_each_metal_has)": "nearest O at 0.989 and 1.73 Å; its O has Ga at 1.90 Å (4 O), Zn at 2.14 Å (4 O), Zn at 2.33 Å (4 O)", "C_Q_MHz": {"r²SCAN": 0.219, "LAK": 0.218, "HSE06": 0.22}, "η": {"r²SCAN": 0.02, "LAK": 0.02, "HSE06": 0.02}}, {"nucleus": "¹⁷O of atom 116", "is": "a hydroxyl's O", "neighbours_(and_how_many_O_each_metal_has)": "Ga at 1.90 Å (4 O), Zn at 2.14 Å (4 O), Zn at 2.33 Å (4 O); H at 0.989 Å", "from_the_defect_Å": 0.99, "in_the_perfect_film": "Ga at 1.94 Å (4 O), Zn at 2.05 Å (4 O), Zn at 2.09 Å (5 O), Zn at 2.10 Å (5 O)", "moved_from_there_Å": 0.73, "in_the_perfect_film_in_r²SCAN": {"C_Q_MHz": -4.92, "η": 0.22}, "C_Q_MHz": {"r²SCAN": -5.29, "LAK": -5.53, "HSE06": -5.36}, "η": {"r²SCAN": 0.12, "LAK": 0.1, "HSE06": 0.12}}, {"nucleus": "⁶⁷Zn of atom 69", "is": "the most changed metal within 4 Å", "neighbours": "O at 1.93, 1.94, 1.96 and 2.33 Å; nearest metal Zn at 2.89 Å", "from_the_defect_Å": 2.58, "in_the_perfect_film": "O at 1.89, 1.95, 2.02 and 2.05 Å; nearest metal Zn at 2.81 Å", "moved_from_there_Å": 0.25, "in_the_perfect_film_in_r²SCAN": {"C_Q_MHz": 23.7, "η": 0.84}, "C_Q_MHz": {"r²SCAN": 40.0, "LAK": 40.9, "HSE06": 40.6}, "η": {"r²SCAN": 0.33, "LAK": 0.33, "HSE06": 0.36}}], "other_atoms_within_4_Å": {"columns": "the atom (and its neighbours), its distance from the defect in Å, C_Q in MHz in the perfect film in r²SCAN, the same here in r²SCAN, LAK and HSE06, and η here in r²SCAN", "rows": ["O 142 (GaZn2) 1.73 3.70 3.94 3.67 4.08 0.53", "Ga 35 (4 O) 2.43 -18.0 -14.6 -14.5 -15.2 0.83", "Ga 14 (4 O) 2.56 20.2 25.7 25.8 26.7 0.55", "Zn 42 (4 O) 2.57 43.3 30.0 30.6 30.7 0.18", "Zn 61 (4 O, was 5 O) 2.61 -7.9 32.4 33.0 32.7 0.67", "O 72 (GaZn2, was GaZn3) 2.66 4.02 5.02 4.73 5.18 0.30", "O 147 (Ga3) 2.85 5.40 5.55 5.12 5.78 0.29", "O 108 (GaZn3) 2.99 -1.92 3.44 3.28 3.53 0.48", "O 114 (Ga2Zn) 3.02 6.06 6.07 5.70 6.23 0.45", "Zn 49 (4 O) 3.02 -10.9 -7.2 -7.3 -7.4 0.23", "Ga 19 (4 O) 3.08 10.8 9.9 9.9 10.4 0.69", "O 118 (Ga2Zn) 3.19 5.75 5.53 5.12 5.73 0.61", "Zn 71 (4 O, was 5 O) 3.27 18.6 -21.7 -22.0 -22.6 0.66", "O 144 (GaZn2, was Ga2Zn2) 3.31 -3.79 4.18 3.96 4.33 0.78", "O 120 (GaZn3) 3.48 1.67 -2.51 -2.50 -2.53 0.76", "O 146 (Ga2Zn) 3.61 5.86 5.65 5.19 5.88 0.20", "O 159 (Ga2Zn2) 3.81 3.19 2.60 2.53 2.67 0.41", "O 87 (GaZn2) 3.83 -4.60 4.72 4.35 4.91 0.90"]}, "run_times": ["r²SCAN ground state, with core levels and field gradients, in VASP, 2 runs (162 to 163 atoms): 432 to 800 s each on 16 vCPUs (AMD EPYC, Intel Xeon).", "LAK ground state, with core levels and field gradients, in VASP (163 atoms): 542 s on 16 vCPUs (Intel Xeon).", "HSE06 ground state, with core levels and field gradients, in VASP (163 atoms): 3,205 s on 16 vCPUs (Intel Xeon)."]}